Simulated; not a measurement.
{"series": "1.66 guests per nm² at the asymmetric 60° boundary (-9 3 4)/(-5 -1 20) of MoSi2 (C11b)", "what_changes": "the guest", "about": "These values are gathered from the members' own records, and the series may have further members that aren't given here. A pair of members is compared in the methods that have both. The methods disagree on it if two put it in opposite orders, each by more than any stated margin, and it's otherwise too close to tell if one is within that margin. Signs are counted likewise. A percentage is null where the mean size is within the margin. Agreement between methods doesn't show that they're right.", "quantities": [{"quantity": "the added specific resistance at 300 K, in fΩ m²", "methods_and_checks": ["Plane-wave DFT, of one flat boundary in a small repeat, which r²SCAN relaxed from learned potentials' proposals. Clean, it has about 21 fΩ m² in r²SCAN. A resistance is from the Landauer transmission, and leaves out the perfect crystals' ballistic one. We found no usable measurement of what a known amount of an impurity adds to a boundary's resistance. On elemental metals' clean boundaries this method missed its lab check, as in earlier studies, since real polycrystals resisted up to several times as much. These energies haven't been compared with measurements."], "members": [{"member": "Mo in place of Si", "note": "The added resistance includes any change of the host's own form, which wasn't told apart from the guests' effect. This crystal has few states at its Fermi level, so a defect's energy settles slowly with the cell. Neither the bulk's cell nor the boundary's is shown to be large enough for the segregation energy. Fewer than two of the independent searches ended on a form that r²SCAN puts within 0.03 J/m² of this one, so a lower one may well exist. This conductor has so few channels that over a quarter find none across the boundary at the same wavevector of this repeat. A boundary with no short repeat may resist quite differently. In r²SCAN, PBEsol and LAK: a crystal has few channels. Of the clean boundary. In LAK: the sum over k-points may be over 5% off.", "r²SCAN": -1.3, "PBEsol": -2.2, "LAK": -1.7}, {"member": "Si in place of Mo", "note": "The added resistance includes any change of the host's own form, which wasn't told apart from the guests' effect. This crystal has few states at its Fermi level, so a defect's energy settles slowly with the cell. Neither the bulk's cell nor the boundary's is shown to be large enough for the segregation energy. This conductor has so few channels that over a quarter find none across the boundary at the same wavevector of this repeat. A boundary with no short repeat may resist quite differently. In r²SCAN, PBEsol and LAK: a crystal has few channels. Of the clean boundary. In LAK: the sum over k-points may be over 5% off.", "r²SCAN": 56.0, "PBEsol": 29.4, "LAK": 102.3}], "agreement": {"margin": 0.4, "all methods": {"on_each_member's_sign": {"agree": 2, "disagree": 0}, "on_each_pair's_order": {"agree": 1, "disagree": 0}}, "PBEsol against r²SCAN": {"on_each_member's_sign": {"agree": 2, "disagree": 0}, "on_each_pair's_order": {"agree": 1, "disagree": 0}, "mean_difference": -13.8, "mean_absolute_difference_as_percent_of_the_mean_size": 48.0, "mean_absolute_difference_in_changes_between_members_as_percent_of_their_mean_size": 44.9}, "LAK against r²SCAN": {"on_each_member's_sign": {"agree": 2, "disagree": 0}, "on_each_pair's_order": {"agree": 1, "disagree": 0}, "mean_difference": 22.9, "mean_absolute_difference_as_percent_of_the_mean_size": 81.5, "mean_absolute_difference_in_changes_between_members_as_percent_of_their_mean_size": 81.5}}}, {"quantity": "the segregation energy from the bulk, in eV for each guest, which favours the boundary if negative", "methods_and_checks": ["Plane-wave DFT, of one flat boundary in a small repeat, which r²SCAN relaxed from learned potentials' proposals. Clean, it has about 21 fΩ m² in r²SCAN. A resistance is from the Landauer transmission, and leaves out the perfect crystals' ballistic one. We found no usable measurement of what a known amount of an impurity adds to a boundary's resistance. On elemental metals' clean boundaries this method missed its lab check, as in earlier studies, since real polycrystals resisted up to several times as much. These energies haven't been compared with measurements."], "members": [{"member": "Mo in place of Si", "note": "The added resistance includes any change of the host's own form, which wasn't told apart from the guests' effect. This crystal has few states at its Fermi level, so a defect's energy settles slowly with the cell. Neither the bulk's cell nor the boundary's is shown to be large enough for the segregation energy. Fewer than two of the independent searches ended on a form that r²SCAN puts within 0.03 J/m² of this one, so a lower one may well exist. This conductor has so few channels that over a quarter find none across the boundary at the same wavevector of this repeat. A boundary with no short repeat may resist quite differently. In r²SCAN, PBEsol and LAK: a crystal has few channels. Of the clean boundary. In LAK: the sum over k-points may be over 5% off.", "r²SCAN": -3.79, "PBEsol": -3.57, "RPBE": -3.47}, {"member": "Si in place of Mo", "note": "The added resistance includes any change of the host's own form, which wasn't told apart from the guests' effect. This crystal has few states at its Fermi level, so a defect's energy settles slowly with the cell. Neither the bulk's cell nor the boundary's is shown to be large enough for the segregation energy. This conductor has so few channels that over a quarter find none across the boundary at the same wavevector of this repeat. A boundary with no short repeat may resist quite differently. In r²SCAN, PBEsol and LAK: a crystal has few channels. Of the clean boundary. In LAK: the sum over k-points may be over 5% off.", "r²SCAN": -4.73, "PBEsol": -4.3, "RPBE": -4.18}], "agreement": {"margin": 0.1, "all methods": {"on_each_member's_sign": {"agree": 2, "disagree": 0}, "on_each_pair's_order": {"agree": 1, "disagree": 0}}, "PBEsol against r²SCAN": {"on_each_member's_sign": {"agree": 2, "disagree": 0}, "on_each_pair's_order": {"agree": 1, "disagree": 0}, "mean_difference": 0.325, "mean_absolute_difference_as_percent_of_the_mean_size": 7.6, "mean_absolute_difference_in_changes_between_members_as_percent_of_their_mean_size": 22.3}, "RPBE against r²SCAN": {"on_each_member's_sign": {"agree": 2, "disagree": 0}, "on_each_pair's_order": {"agree": 1, "disagree": 0}, "mean_difference": 0.435, "mean_absolute_difference_as_percent_of_the_mean_size": 10.2, "mean_absolute_difference_in_changes_between_members_as_percent_of_their_mean_size": 24.5}}}]}